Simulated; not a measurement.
{"material": "amorphous Sc₀.₉Sn₀.₁O₁.₅₅ on monolayer WS₂", "family": "amorphous insulators on monolayer channels", "design": {"channel": "WS2", "host": "Sc", "guest": "Sn", "share": 0.1, "nitrogen": 0}, "what": "one periodic stack of amorphous Sc₀.₉Sn₀.₁O₁.₅₅ and monolayer WS₂, with two interfaces", "formula": "Sc42Sn5W12H8O77S24", "method": "A stack is periodic, with one perfect trigonal prismatic sheet of 12 formula units between the two faces of a film of the insulator. The film was melted and quenched alone by the learned potential PET-MAD, with every mass set to 25 u, and four hydrogens on each face, which extra anions balance (two H₂O in an oxide). Restraints kept it within 21 Å, the anions apart, and each hydrogen on an anion near its face. That potential, with D3's dispersion, laid the sheet on the film and set the stack's height. Then r²SCAN+rVV10 relaxed its atoms for up to about eight steps at Γ, and r²SCAN at one other k-point lined up the sheet and the film's middle by the potentials at their atoms. The insulator's edges are medians over 6 cells of the glass alone, which PET-MAD quenched and r²SCAN relaxed. They are from PBE0 with 1/ε∞ of exact exchange, in one snapshot of PET-MAD's zero-point and 300 K vibrations. The sheet is cut from the 2H crystal, as r²SCAN+rVV10 relaxes that. Its edges are the free sheet's in HSE06, each moved as spin–orbit coupling moves r²SCAN's. The code is our DFT code, but for the crystal, the spin–orbit shifts and the glass's ε∞, which are VASP's.", "check_against_measurements": {"summary": "This method failed its check, against 20 barriers for holes by photoemission on MoS₂ and WS₂ of one or more layers. A change of insulator was 1.31 eV off (root mean square), where 0.5 was allowed and predicting no change gives 1.28. The values were 1.0 eV off, and the worst, one each of TiO₂ and ZnO, 2.5 eV. Three changes of channel on silica were 0.95 eV off, against 0.57. Six conduction edges by internal photoemission were from 0.4 eV too low to 1.4 eV too high. These figures are from before hydrogen was tethered to the anions in the melt. The channel's gap, which the barrier for electrons subtracts, is unchecked, as are the density, the permittivity and the bonds.", "properties": {}}, "caveats": ["The barriers rest on the dipoles of the film's faces, which the potential and the assumed amount of hydrogen set, and the standard errors leave that out. The potential feels no long-range field, and nothing keeps a film unpolarised. So a stack's barriers are for the film's middle, between faces whose own can differ by 2 eV. An insulator that is grown on a sheet may meet it quite differently, and its screening of the sheet's gap isn't included.", "A stack has a gap if r²SCAN gives it over 0.3 eV at its one k-point. The others are averaged in, and the mean is unsound if they are the majority.", "By our own rule, a cell is partly crystallised if its cations' strongest Bragg peak is over half a perfect crystal's. Glassy ones have 0.15 to 0.4 of it, and some lie between.", "The hybrid's gaps of these glasses can miss those of real films by about 2 eV either way. Silica's is 9.9 eV against a measured 8.9 (Afanas'ev and Stesmans, 2000).", "The quick quench leaves defects in some films, such as molecules of water, or silicon with under four anions."], "this_stack": {"electron_barrier_ev": 2.778, "hole_barrier_ev": 0.547, "r2scan_gap_at_one_k_point_ev": 0.959}, "mean_of_all_stacks": {"electron_barrier_ev": 2.176, "hole_barrier_ev": 1.15, "percent_with_a_gap": 75.0}, "partly_crystallised": false, "strongest_bragg_peak_of_the_cations": 0.381, "closest_pair_across_without_hydrogen": {"atoms": "S–Sn", "angstrom": 2.58}, "hydrogens_on_no_anion": 0, "oxygens_with_two_or_more_hydrogens": 0, "quench_ps": 15.0, "structure_from_learned_potential": {"lattice_angstrom": [[10.97, 0.0, 0.0], [-5.485, 9.5, 0.0], [0.0, 0.0, 22.381]], "sites_fractional": [["W", 0.1908, 0.688, 0.065], ["S", 0.8556, 0.3534, 0.9955], ["S", 0.8567, 0.3562, 0.1353], ["W", 0.356, 0.0218, 0.0655], ["S", 0.0232, 0.688, 0.9951], ["S", 0.0226, 0.6868, 0.1336], ["W", 0.1894, 0.1857, 0.0651], ["S", 0.8552, 0.8551, 0.9953], ["S", 0.8564, 0.8551, 0.1351], ["W", 0.3564, 0.5216, 0.0661], ["S", 0.0227, 0.1873, 0.9965], ["S", 0.0238, 0.1883, 0.1352], ["W", 0.5227, 0.8557, 0.0663], ["S", 0.1903, 0.5204, 0.9954], ["S", 0.1893, 0.5214, 0.1354], ["W", 0.523, 0.3543, 0.0643], ["S", 0.1894, 0.0202, 0.9953], ["S", 0.1883, 0.0201, 0.1354], ["W", 0.6889, 0.6886, 0.0654], ["S", 0.3565, 0.3555, 0.996], ["S", 0.3572, 0.3537, 0.134], ["W", 0.8549, 0.0206, 0.0658], ["S", 0.5225, 0.6894, 0.9965], ["S", 0.5224, 0.6882, 0.1362], ["W", 0.6896, 0.1893, 0.0661], ["S", 0.3579, 0.8555, 0.9957], ["S", 0.3555, 0.8555, 0.1355], ["W", 0.8563, 0.5202, 0.0643], ["S", 0.5236, 0.1876, 0.9951], ["S", 0.5224, 0.1903, 0.1356], ["W", 0.0223, 0.8545, 0.0649], ["S", 0.6891, 0.5223, 0.9946], ["S", 0.6883, 0.521, 0.1333], ["W", 0.0229, 0.3554, 0.0655], ["S", 0.6893, 0.0225, 0.9969], ["S", 0.6894, 0.0226, 0.1362], ["Sc", 0.153, 0.3855, 0.5952], ["O", 0.1059, 0.0285, 0.4053], ["O", 0.6583, 0.8839, 0.7563], ["Sc", 0.8389, 0.1818, 0.6612], ["Sc", 0.8342, 0.8419, 0.7551], ["O", 0.4986, 0.0405, 0.5257], ["Sc", 0.8986, 0.3845, 0.8156], ["Sc", 0.3046, 0.0884, 0.6893], ["O", 0.6838, 0.4225, 0.2753], ["O", 0.9606, 0.5859, 0.3549], ["Sc", 0.3569, 0.3641, 0.8051], ["O", 0.9212, 0.0416, 0.6825], ["Sc", 0.5014, 0.5533, 0.6787], ["O", 0.226, 0.8963, 0.4728], ["O", 0.7506, 0.0688, 0.4511], ["O", 0.7445, 0.2919, 0.6305], ["Sc", 0.9917, 0.0315, 0.5969], ["O", 0.395, 0.5443, 0.7572], ["O", 0.7812, 0.0061, 0.586], ["O", 0.2459, 0.685, 0.4239], ["O", 0.3175, 0.1686, 0.4928], ["O", 0.534, 0.4832, 0.5037], ["O", 0.7195, 0.7055, 0.8168], ["O", 0.1142, 0.549, 0.5835], ["Sc", 0.9699, 0.8486, 0.4498], ["O", 0.8297, 0.4976, 0.8734], ["O", 0.5831, 0.4619, 0.6183], ["O", 0.8597, 0.5634, 0.6238], ["O", 0.9693, 0.0101, 0.5024], ["O", 0.0469, 0.2537, 0.4042], ["O", 0.3633, 0.4321, 0.2732], ["Sn", 0.7405, 0.9192, 0.5075], ["O", 0.2519, 0.4226, 0.4933], ["O", 0.1509, 0.6871, 0.6929], ["Sn", 0.0082, 0.7624, 0.6465], ["Sc", 0.4139, 0.8646, 0.4634], ["Sc", 0.1873, 0.2769, 0.3219], ["O", 0.5239, 0.1979, 0.6987], ["O", 0.3182, 0.981, 0.7619], ["Sc", 0.1644, 0.7724, 0.7735], ["O", 0.582, 0.0658, 0.803], ["O", 0.9464, 0.2714, 0.5836], ["O", 0.1476, 0.792, 0.5793], ["O", 0.35, 0.7517, 0.7845], ["Sc", 0.6627, 0.8571, 0.6496], ["O", 0.9912, 0.7923, 0.7356], ["O", 0.2001, 0.8912, 0.3451], ["Sc", 0.0456, 0.1988, 0.8693], ["Sc", 0.3988, 0.6165, 0.3135], ["O", 0.1369, 0.9829, 0.6349], ["Sn", 0.53, 0.4405, 0.2349], ["Sc", 0.7321, 0.6265, 0.5607], ["O", 0.0724, 0.5659, 0.8021], ["O", 0.7314, 0.3579, 0.5056], ["O", 0.5026, 0.32, 0.8466], ["O", 0.3683, 0.4927, 0.6018], ["O", 0.3473, 0.7358, 0.5378], ["Sc", 0.674, 0.5039, 0.8219], ["Sc", 0.1557, 0.4605, 0.4256], ["O", 0.6366, 0.0271, 0.669], ["Sc", 0.8458, 0.1525, 0.372], ["O", 0.4525, 0.5385, 0.8669], ["Sc", 0.636, 0.2498, 0.3244], ["Sc", 0.6593, 0.7362, 0.3926], ["Sc", 0.1263, 0.6769, 0.5035], ["O", 0.6984, 0.1122, 0.3045], ["O", 0.8703, 0.8086, 0.3636], ["Sn", 0.4955, 0.4105, 0.4201], ["Sc", 0.5536, 0.1171, 0.6152], ["O", 0.8784, 0.2258, 0.8724], ["O", 0.1936, 0.491, 0.3361], ["Sc", 0.3959, 0.3314, 0.5643], ["O", 0.9633, 0.781, 0.2575], ["O", 0.7843, 0.2949, 0.391], ["O", 0.7378, 0.384, 0.7718], ["O", 0.6965, 0.5382, 0.3917], ["Sc", 0.3078, 0.0616, 0.4066], ["O", 0.4452, 0.7361, 0.6674], ["Sc", 0.8496, 0.4874, 0.4336], ["Sc", 0.4766, 0.9252, 0.7331], ["O", 0.1698, 0.2132, 0.5726], ["Sc", 0.4998, 0.9414, 0.3135], ["Sc", 0.5267, 0.2017, 0.7866], ["O", 0.2572, 0.2131, 0.738], ["O", 0.4784, 0.0028, 0.3972], ["O", 0.4018, 0.1752, 0.6041], ["O", 0.7019, 0.7155, 0.6889], ["O", 0.3015, 0.2784, 0.3927], ["O", 0.4565, 0.1066, 0.2814], ["O", 0.6169, 0.7315, 0.5712], ["O", 0.963, 0.1092, 0.3056], ["Sc", 0.1466, 0.1918, 0.4695], ["Sc", 0.4391, 0.6124, 0.5207], ["O", 0.4627, 0.5675, 0.3924], ["Sc", 0.1714, 0.6983, 0.3414], ["O", 0.5238, 0.2462, 0.4031], ["O", 0.6414, 0.6434, 0.274], ["Sn", 0.2823, 0.7312, 0.6223], ["Sc", 0.2079, 0.5324, 0.7516], ["Sc", 0.5305, 0.7188, 0.8141], ["O", 0.2356, 0.216, 0.8783], ["O", 0.619, 0.8827, 0.876], ["O", 0.5795, 0.8167, 0.3352], ["Sc", 0.893, 0.4162, 0.5674], ["O", 0.1471, 0.348, 0.808], ["O", 0.3724, 0.9396, 0.6451], ["Sc", 0.8226, 0.6259, 0.3162], ["O", 0.2146, 0.1306, 0.2832], ["O", 0.3359, 0.7539, 0.2855], ["O", 0.0082, 0.4721, 0.4748], ["O", 0.5536, 0.4457, 0.7413], ["O", 0.8747, 0.2269, 0.7509], ["Sc", 0.2785, 0.0047, 0.5537], ["Sc", 0.6824, 0.4098, 0.6822], ["O", 0.9353, 0.6629, 0.4888], ["O", 0.1249, 0.3763, 0.686], ["O", 0.7652, 0.7633, 0.4735], ["Sc", 0.0641, 0.9558, 0.3168], ["Sc", 0.7558, 0.0575, 0.8138], ["O", 0.9467, 0.0436, 0.8097], ["Sc", 0.0648, 0.1992, 0.7375], ["Sc", 0.636, 0.1775, 0.4606], ["O", 0.5528, 0.794, 0.463], ["O", 0.8896, 0.8122, 0.593], ["H", 0.6738, 0.729, 0.2514], ["H", 0.0049, 0.7691, 0.2217], ["H", 0.3644, 0.1019, 0.2782], ["H", 0.9179, 0.0925, 0.2672], ["H", 0.5545, 0.9113, 0.8906], ["H", 0.8903, 0.562, 0.9033], ["H", 0.303, 0.1942, 0.895], ["H", 0.458, 0.523, 0.9087]]}, "structure_after_r2scan": {"lattice_angstrom": [[10.97, 0.0, 0.0], [-5.485, 9.5, 0.0], [0.0, 0.0, 22.381]], "sites_fractional": [["W", 0.2544, 0.7199, 0.0674], ["S", 0.9205, 0.3872, 0.9971], ["S", 0.9192, 0.3868, 0.1381], ["W", 0.42, 0.0538, 0.0674], ["S", 0.0873, 0.7206, 0.9974], ["S", 0.0879, 0.7198, 0.1366], ["W", 0.2518, 0.2169, 0.0685], ["S", 0.9197, 0.8874, 0.9973], ["S", 0.9193, 0.8873, 0.1378], ["W", 0.4206, 0.5554, 0.0679], ["S", 0.0859, 0.22, 0.9987], ["S", 0.0857, 0.2199, 0.1383], ["W", 0.5865, 0.8872, 0.0672], ["S", 0.2537, 0.5531, 0.9974], ["S", 0.2536, 0.5543, 0.1382], ["W", 0.591, 0.387, 0.0663], ["S", 0.2528, 0.0534, 0.9974], ["S", 0.2533, 0.0516, 0.1385], ["W", 0.7528, 0.7208, 0.0677], ["S", 0.4199, 0.3854, 0.9987], ["S", 0.4265, 0.3878, 0.1357], ["W", 0.9186, 0.0533, 0.0679], ["S", 0.5864, 0.7203, 0.997], ["S", 0.5866, 0.722, 0.1377], ["W", 0.7539, 0.22, 0.0671], ["S", 0.42, 0.887, 0.9971], ["S", 0.4203, 0.8876, 0.1377], ["W", 0.9199, 0.5531, 0.0673], ["S", 0.5879, 0.2195, 0.9961], ["S", 0.5876, 0.2199, 0.1372], ["W", 0.0868, 0.8876, 0.0677], ["S", 0.7544, 0.5559, 0.997], ["S", 0.7543, 0.5546, 0.1372], ["W", 0.0865, 0.3876, 0.0682], ["S", 0.7528, 0.053, 0.9972], ["S", 0.7524, 0.0535, 0.1379], ["Sc", 0.1358, 0.3776, 0.5955], ["O", 0.0862, 0.0213, 0.4036], ["O", 0.6423, 0.878, 0.757], ["Sc", 0.8223, 0.1767, 0.6625], ["Sc", 0.8176, 0.8359, 0.7552], ["O", 0.4786, 0.0303, 0.5244], ["Sc", 0.8835, 0.375, 0.8152], ["Sc", 0.2877, 0.0797, 0.6889], ["O", 0.6557, 0.4038, 0.2698], ["O", 0.9372, 0.571, 0.3539], ["Sc", 0.3433, 0.3627, 0.8031], ["O", 0.9018, 0.0334, 0.6816], ["Sc", 0.4865, 0.5483, 0.678], ["O", 0.2082, 0.888, 0.4715], ["O", 0.728, 0.0549, 0.4509], ["O", 0.7263, 0.284, 0.6296], ["Sc", 0.9734, 0.0236, 0.596], ["O", 0.3799, 0.5402, 0.7559], ["O", 0.7629, 0.9979, 0.584], ["O", 0.2255, 0.6741, 0.4222], ["O", 0.3039, 0.1641, 0.491], ["O", 0.5169, 0.4771, 0.5019], ["O", 0.7001, 0.6955, 0.8166], ["O", 0.0988, 0.5417, 0.5823], ["Sc", 0.9528, 0.8411, 0.4484], ["O", 0.8139, 0.4842, 0.8751], ["O", 0.5681, 0.456, 0.6171], ["O", 0.8443, 0.5565, 0.6224], ["O", 0.9509, 0.0002, 0.5013], ["O", 0.0274, 0.2425, 0.4052], ["O", 0.33, 0.4248, 0.2659], ["Sn", 0.7206, 0.9055, 0.5068], ["O", 0.2346, 0.4148, 0.4914], ["O", 0.1351, 0.6791, 0.6923], ["Sn", 0.9915, 0.7552, 0.6461], ["Sc", 0.3955, 0.8545, 0.4626], ["Sc", 0.1582, 0.2627, 0.3237], ["O", 0.5071, 0.1889, 0.6985], ["O", 0.3046, 0.975, 0.7621], ["Sc", 0.1491, 0.7666, 0.773], ["O", 0.5701, 0.0632, 0.8033], ["O", 0.9293, 0.2638, 0.5842], ["O", 0.1306, 0.785, 0.5787], ["O", 0.3331, 0.7454, 0.7841], ["Sc", 0.6476, 0.8518, 0.6488], ["O", 0.9764, 0.7868, 0.7349], ["O", 0.1791, 0.885, 0.3455], ["Sc", 0.038, 0.1943, 0.8679], ["Sc", 0.3623, 0.601, 0.314], ["O", 0.1201, 0.9762, 0.6337], ["Sn", 0.5041, 0.4345, 0.2464], ["Sc", 0.7164, 0.6175, 0.5605], ["O", 0.0546, 0.5598, 0.8014], ["O", 0.7104, 0.3481, 0.5043], ["O", 0.49, 0.3198, 0.8473], ["O", 0.3518, 0.4847, 0.6011], ["O", 0.3305, 0.7285, 0.5369], ["Sc", 0.6639, 0.4965, 0.8198], ["Sc", 0.1316, 0.4498, 0.4265], ["O", 0.6213, 0.0208, 0.669], ["Sc", 0.828, 0.1423, 0.3738], ["O", 0.4217, 0.5337, 0.868], ["Sc", 0.6184, 0.2346, 0.3237], ["Sc", 0.638, 0.7195, 0.3924], ["Sc", 0.1071, 0.669, 0.5034], ["O", 0.6829, 0.0989, 0.3044], ["O", 0.8496, 0.7948, 0.3609], ["Sn", 0.474, 0.3963, 0.4204], ["Sc", 0.5365, 0.1081, 0.6146], ["O", 0.8701, 0.219, 0.8741], ["O", 0.1638, 0.4698, 0.3355], ["Sc", 0.381, 0.3237, 0.5641], ["O", 0.9608, 0.7661, 0.2571], ["O", 0.7644, 0.2833, 0.3903], ["O", 0.7233, 0.3765, 0.7701], ["O", 0.6732, 0.5234, 0.3879], ["Sc", 0.2875, 0.0521, 0.4058], ["O", 0.4306, 0.7294, 0.6659], ["Sc", 0.8277, 0.4773, 0.4333], ["Sc", 0.4634, 0.9197, 0.7336], ["O", 0.1532, 0.2055, 0.5708], ["Sc", 0.4857, 0.9283, 0.3116], ["Sc", 0.5051, 0.1919, 0.7867], ["O", 0.2415, 0.2038, 0.7392], ["O", 0.4618, 0.9894, 0.3944], ["O", 0.3849, 0.1667, 0.6035], ["O", 0.687, 0.7102, 0.688], ["O", 0.2825, 0.2686, 0.3905], ["O", 0.4406, 0.0893, 0.2786], ["O", 0.6012, 0.7245, 0.5691], ["O", 0.9392, 0.091, 0.3075], ["Sc", 0.1287, 0.1834, 0.47], ["Sc", 0.4193, 0.6034, 0.5218], ["O", 0.4445, 0.5511, 0.3858], ["Sc", 0.1465, 0.6936, 0.3421], ["O", 0.5034, 0.2333, 0.4007], ["O", 0.6383, 0.6371, 0.2649], ["Sn", 0.2664, 0.725, 0.6219], ["Sc", 0.1913, 0.5268, 0.7507], ["Sc", 0.5132, 0.7118, 0.8145], ["O", 0.2266, 0.2137, 0.8811], ["O", 0.6027, 0.8788, 0.8771], ["O", 0.5646, 0.7913, 0.3232], ["Sc", 0.8753, 0.4073, 0.5672], ["O", 0.1323, 0.342, 0.8061], ["O", 0.3558, 0.9323, 0.6448], ["Sc", 0.8076, 0.6192, 0.3139], ["O", 0.1957, 0.1247, 0.282], ["O", 0.3106, 0.7443, 0.2872], ["O", 0.9863, 0.463, 0.4752], ["O", 0.5361, 0.4376, 0.7409], ["O", 0.8597, 0.2184, 0.752], ["Sc", 0.2613, 0.9973, 0.5528], ["Sc", 0.665, 0.4007, 0.6817], ["O", 0.9165, 0.6546, 0.4869], ["O", 0.1074, 0.3675, 0.6857], ["O", 0.7478, 0.7528, 0.4713], ["Sc", 0.0437, 0.947, 0.315], ["Sc", 0.7421, 0.0507, 0.8154], ["O", 0.9335, 0.0368, 0.809], ["Sc", 0.0489, 0.1907, 0.7367], ["Sc", 0.6157, 0.1662, 0.4603], ["O", 0.5323, 0.7793, 0.459], ["O", 0.8729, 0.8044, 0.5917], ["H", 0.6141, 0.7119, 0.2793], ["H", 0.0217, 0.7588, 0.2281], ["H", 0.3482, 0.0831, 0.2774], ["H", 0.8872, 0.0727, 0.2706], ["H", 0.537, 0.9103, 0.8865], ["H", 0.892, 0.5631, 0.894], ["H", 0.3142, 0.2189, 0.8918], ["H", 0.4464, 0.5129, 0.9062]]}, "definitions": "The barrier for holes is the channel's valence edge less the insulator's, and that for electrons is the insulator's conduction edge less the channel's. By our own rule, the glass's valence edge passes over one filled level for every 20 anions, which in oxides usually puts it 0.2 to 0.7 eV under the highest, and with nitrogen can put it further. Its conduction edge passes over up to as many empty levels that are spread over fewer than ten atoms.", "run_times": ["r²SCAN and HSE06 on the channel in our DFT code, 2 runs (3 to 12 atoms): 22 to 28 s each on 16 vCPUs (AMD EPYC, Intel Xeon).", "melt, quench and vibrations of the glass with PET-MAD, 6 runs (107 atoms): 2,195 to 3,935 s each on 4 vCPUs (AMD EPYC).", "r²SCAN relaxation of the glass in our DFT code, 6 runs (107 atoms): 68 to 383 s each on 16 vCPUs (AMD EPYC).", "levels of the glass in our DFT code, once with HSE06 and twice with dielectric-dependent PBE0, 6 runs (107 atoms): 268 to 546 s each on 16 vCPUs (AMD EPYC, Intel Xeon).", "melt and quench of the film with PET-MAD, 16 runs (132 atoms): 838 to 2,862 s each on 4 vCPUs (AMD EPYC, Intel Xeon).", "relaxation of the sheet on the film with PET-MAD and D3, 16 runs (168 atoms): 431 to 943 s each on 4 vCPUs (AMD EPYC).", "r²SCAN+rVV10 relaxation of the stack in our DFT code, 16 runs (168 atoms): 78 to 245 s each on 16 vCPUs (AMD EPYC, Intel Xeon)."]}